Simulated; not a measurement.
{"material": "amorphous SiO₂/largely crystalline HfO₂ with an oxide layer of 75% Ba and 25% W", "family": "dipole layers between amorphous silica and largely crystalline hafnia", "design": {"dopant": "W", "codopant": "Ba", "share": 75}, "added_cations_1e14_per_cm2": {"Ba": 5.44, "W": 1.81}, "method": "Learned potentials made this structure. NEP89 quenched the two films, and PET-MAD relaxed them, and then, with every mass set to 25 u, melted the middle of the stack at 5000 K, held it at 3200 K for 4.5 ps, cooled it to 1400 K in 9 ps and then to 100 K, and relaxed it. r²SCAN at 500 eV (PAW, Γ point, dipole correction) then relaxed it for up to 12 steps, towards 0.12 eV/Å. Atoms tagged 0 stayed where the potentials put them, and those tagged 2 moved as one body. The undoped stacks' and crystalline oxides' values were calculated beforehand in the DFT code, with the same PAW files. A threshold shift is the vacuum step of a blank, which is the same stack with a layer of HfO₂, less this stack's.", "check_against_measurements": "This method missed its check: for six elements, differences between mean shifts were 0.32 V off, where 0.25 was allowed and predicting no change gives 0.44. That supports a large change's direction, and not its size. The other quantities are unchecked. No measured shift was compared for Ba. No measured shift was compared for W.", "limits": "There is no silicon channel, gate metal or fixed charge, and the layer was put at the interface by hand. The potentials have no explicit long-range electrostatics. PET-MAD's energies favour large dipoles more than r²SCAN's do, so it probably exaggerates differences between layers. The slab's free faces can set its gap. The melt's height is fixed by an assumed volume for each oxide, which the added thickness mostly repeats.", "note": "This is one small glass. Its step scatters from glass to glass by 0.6 to 1.2 V, depending on the layer, so only the mean of many is a prediction. A state's shares are as the DFT code divides it among the atoms, and another division would give other shares.", "zero_of_the_shifts": "The blank only adds HfO₂ to HfO₂, which should shift nothing, yet its vacuum step lies 0.26 ± 0.05 V from that of the stack with no layer, for an unknown cause. So the zero of these shifts is unsure by about that much, and those from the blank were mostly more negative than the measured ones.", "threshold_shift_of_all_cells_V": {"mean": -1.109, "standard_error": 0.077, "cells": 126, "mean_from_the_stack_with_no_layer": -0.844}, "r2SCAN": {"vacuum_step_hafnia_less_silica_eV": -0.901, "slab_gap_eV": 4.159, "highest_filled_state_shares": {"O": 0.96, "Si": 0.0, "Hf": 0.03, "Ba": 0.01, "W": 0.0}, "lowest_empty_state_shares": {"O": 0.43, "Si": 0.0, "Hf": 0.05, "Ba": 0.07, "W": 0.44}, "threshold_shift_V": 0.153, "largest_force_left_eV_per_angstrom": 0.116, "dopants": {"Ba": {"effective_coordination_number": 5.91, "oxygen_bond_angstrom": 2.754, "share_of_its_oxygens_on_Si": 0.19, "share_of_its_oxygens_on_Hf": 0.54}, "W": {"effective_coordination_number": 4.2, "oxygen_bond_angstrom": 1.816, "share_of_its_oxygens_on_Si": 0.0, "share_of_its_oxygens_on_Hf": 0.22}}, "Si_O_Si_bridges": 48, "oxygens_on_one_Si": 1, "O_O_bonds": 0}, "structure_from_the_learned_potentials": {"cell_angstrom": [10.5, 10.5, 30.0], "elements": "O Si Si O Si Si O O O O O O O O Si Si O Si O O Si O Si O O O O O O O O O Si Si Si Si O Si O O O O O O O O O Si Si Si O O Si O Si Si Si O O Si O Si O O O O O O O O Si O O O O Hf O Hf Hf O O Hf O O Hf O O O O O O O O O Hf O O O O Hf Hf O Hf Hf Hf O O Hf O Hf O O Hf Hf Hf O Hf O Hf Hf O Hf O O O O O O O O O O O O Hf O O Hf O O Hf Hf O O Ba Ba O O O O W Ba Ba O O Ba O O W O Ba O O O", "tags": "00111101010010011110101010000111100000111001111110000100010111100000100121211221211121122222111212121221122221222221121211111112212111122221121211111111111111111111", "positions_angstrom": [[3.792, 8.636, 7.741], [7.759, 6.128, 6.008], [9.934, 0.953, 9.432], [5.46, 9.457, 12.28], [10.471, 8.708, 8.972], [1.796, 9.877, 10.983], [2.529, 9.743, 5.812], [4.056, 5.258, 9.935], [0.84, 8.974, 7.615], [9.64, 7.326, 9.11], [9.82, 1.981, 8.143], [0.315, 0.647, 6.123], [0.925, 8.679, 10.278], [5.934, 2.507, 5.717], [5.158, 8.145, 8.482], [5.85, 0.52, 11.873], [8.065, 3.393, 11.949], [3.169, 1.18, 9.177], [4.645, 1.545, 12.238], [5.305, 6.587, 8.1], [0.985, 1.211, 13.261], [7.894, 6.068, 7.619], [4.752, 5.334, 11.395], [7.062, 10.428, 5.671], [6.526, 3.06, 9.784], [6.581, 5.103, 5.559], [7.075, 1.338, 7.869], [5.059, 8.904, 5.434], [7.426, 7.683, 5.599], [5.081, 8.3, 10.06], [2.91, 8.706, 11.827], [6.175, 0.529, 10.293], [7.428, 4.132, 10.638], [0.003, 4.905, 6.146], [1.467, 10.311, 6.896], [2.9, 5.617, 5.941], [6.392, 8.9, 7.739], [5.436, 4.038, 6.025], [4.037, 4.09, 12.175], [4.564, 6.8, 12.111], [8.863, 1.476, 10.52], [0.161, 3.307, 5.993], [8.515, 2.015, 5.82], [6.364, 5.212, 11.233], [1.178, 0.937, 14.815], [0.831, 0.74, 10.218], [3.115, 2.481, 10.208], [8.57, 1.861, 12.049], [6.098, 1.63, 9.099], [7.073, 1.446, 6.251], [10.377, 5.223, 7.745], [4.625, 1.343, 8.449], [3.629, 8.592, 6.105], [8.591, 4.925, 9.811], [6.535, 8.962, 6.1], [9.963, 1.967, 6.523], [4.356, 5.309, 8.364], [1.231, 10.293, 12.49], [9.2, 5.596, 5.425], [3.442, 2.6, 11.81], [3.156, 10.421, 10.201], [4.438, 8.348, 11.538], [9.418, 9.947, 9.025], [1.372, 5.433, 5.473], [4.016, 4.548, 5.354], [2.956, 5.472, 7.566], [5.168, 4.098, 7.64], [2.117, 0.875, 7.97], [9.874, 1.662, 13.012], [3.246, 7.139, 5.533], [9.157, 5.873, 8.598], [7.31, 0.9, 12.57], [4.288, 7.48, 24.646], [2.482, 3.611, 19.222], [0.79, 10.294, 24.602], [5.819, 10.341, 20.432], [4.285, 6.413, 20.502], [0.79, 3.674, 23.112], [4.29, 8.926, 23.124], [7.79, 3.989, 20.956], [6.042, 5.089, 22.63], [2.544, 5.242, 20.459], [6.214, 6.604, 18.861], [1.036, 0.956, 20.343], [4.289, 3.673, 23.114], [3.876, 0.883, 19.718], [0.883, 2.17, 17.483], [6.042, 10.339, 22.64], [0.789, 5.039, 24.587], [7.788, 10.293, 24.601], [7.792, 5.04, 24.587], [2.54, 5.088, 22.631], [7.81, 6.602, 20.781], [9.72, 9.168, 18.801], [2.516, 10.064, 20.492], [7.787, 2.236, 24.642], [9.139, 6.095, 13.306], [7.787, 7.48, 24.645], [6.293, 1.61, 19.688], [6.039, 6.336, 24.216], [7.794, 7.914, 19.091], [4.288, 2.234, 24.645], [0.79, 8.927, 23.127], [0.58, 2.645, 19.34], [7.807, 2.854, 19.046], [2.54, 2.559, 22.829], [9.54, 7.813, 22.835], [7.79, 8.927, 23.125], [9.538, 10.339, 22.645], [6.097, 5.385, 20.534], [6.039, 7.812, 22.834], [2.539, 10.34, 22.642], [9.539, 6.334, 24.217], [9.538, 1.092, 24.226], [2.539, 6.335, 24.216], [0.786, 9.033, 21.023], [9.527, 5.403, 20.496], [0.79, 2.236, 24.641], [9.739, 10.277, 20.461], [6.039, 1.088, 24.223], [0.912, 7.24, 16.704], [0.772, 7.576, 18.579], [9.208, 1.442, 19.492], [2.526, 8.937, 18.787], [0.726, 3.944, 21.038], [6.08, 4.087, 18.933], [7.773, 9.435, 20.746], [9.539, 2.56, 22.831], [4.294, 10.292, 24.598], [4.26, 9.153, 21.06], [4.291, 5.039, 24.587], [4.714, 7.298, 16.778], [0.834, 6.394, 20.382], [2.621, 6.284, 18.601], [4.321, 7.547, 18.684], [9.54, 5.088, 22.629], [6.038, 2.56, 22.83], [7.788, 3.675, 23.112], [2.54, 7.814, 22.834], [4.369, 3.904, 20.975], [4.473, 2.777, 19.18], [2.539, 1.09, 24.224], [5.805, 9.134, 18.905], [0.79, 7.48, 24.646], [2.055, 4.53, 16.664], [2.43, 8.274, 14.535], [7.391, 8.072, 17.058], [6.341, 7.3, 14.502], [7.328, 9.763, 15.018], [7.804, 2.691, 17.136], [10.132, 6.422, 14.741], [8.172, 8.382, 12.778], [2.97, 0.701, 16.772], [2.095, 2.3, 12.681], [9.31, 5.459, 15.995], [6.799, 5.146, 16.549], [9.367, 6.662, 18.787], [10.072, 8.239, 14.572], [6.182, 8.574, 15.721], [9.573, 4.016, 19.009], [9.32, 0.834, 16.259], [1.303, 5.836, 14.391], [4.649, 9.565, 15.532], [4.14, 2.827, 17.263]]}, "structure_after_r2SCAN": {"cell_angstrom": [10.5, 10.5, 30.0], "elements": "O Si Si O Si Si O O O O O O O O Si Si O Si O O Si O Si O O O O O O O O O Si Si Si Si O Si O O O O O O O O O Si Si Si O O Si O Si Si Si O O Si O Si O O O O O O O O Si O O O O Hf O Hf Hf O O Hf O O Hf O O O O O O O O O Hf O O O O Hf Hf O Hf Hf Hf O O Hf O Hf O O Hf Hf Hf O Hf O Hf Hf O Hf O O O O O O O O O O O O Hf O O Hf O O Hf Hf O O Ba Ba O O O O W Ba Ba O O Ba O O W O Ba O O O", "tags": "00111101010010011110101010000111100000111001111110000100010111100000100121211221211121122222111212121221122221222221121211111112212111122221121211111111111111111111", "positions_angstrom": [[3.792, 8.636, 7.741], [7.759, 6.128, 6.008], [9.918, 0.953, 9.431], [5.416, 9.506, 12.27], [10.463, 8.712, 8.967], [1.788, 9.889, 10.967], [2.529, 9.743, 5.812], [4.044, 5.256, 9.927], [0.84, 8.974, 7.615], [9.64, 7.329, 9.09], [9.82, 1.981, 8.143], [0.315, 0.647, 6.123], [0.916, 8.69, 10.269], [5.934, 2.507, 5.717], [5.158, 8.145, 8.482], [5.808, 0.559, 11.859], [8.078, 3.43, 11.939], [3.167, 1.197, 9.172], [4.607, 1.586, 12.216], [5.305, 6.587, 8.1], [0.96, 1.24, 13.243], [7.894, 6.068, 7.619], [4.729, 5.353, 11.389], [7.062, 10.428, 5.671], [6.523, 3.065, 9.783], [6.581, 5.103, 5.559], [7.075, 1.338, 7.869], [5.059, 8.904, 5.434], [7.426, 7.683, 5.599], [5.068, 8.318, 10.056], [2.89, 8.721, 11.801], [6.157, 0.537, 10.286], [7.415, 4.148, 10.632], [0.003, 4.905, 6.146], [1.467, 10.311, 6.896], [2.9, 5.617, 5.941], [6.392, 8.9, 7.739], [5.436, 4.038, 6.025], [4.0, 4.121, 12.177], [4.554, 6.817, 12.09], [8.84, 1.478, 10.51], [0.161, 3.307, 5.993], [8.515, 2.015, 5.82], [6.338, 5.206, 11.228], [1.175, 0.931, 14.786], [0.813, 0.743, 10.207], [3.094, 2.508, 10.183], [8.549, 1.888, 12.034], [6.096, 1.636, 9.096], [7.073, 1.446, 6.251], [10.377, 5.223, 7.745], [4.625, 1.343, 8.449], [3.629, 8.592, 6.105], [8.583, 4.932, 9.807], [6.535, 8.962, 6.1], [9.963, 1.967, 6.523], [4.356, 5.309, 8.364], [1.236, 10.33, 12.466], [9.2, 5.596, 5.425], [3.402, 2.636, 11.788], [3.148, 10.445, 10.199], [4.424, 8.367, 11.536], [9.406, 9.95, 9.01], [1.372, 5.433, 5.473], [4.016, 4.548, 5.354], [2.956, 5.472, 7.566], [5.168, 4.098, 7.64], [2.117, 0.875, 7.97], [9.852, 1.666, 12.986], [3.246, 7.139, 5.533], [9.157, 5.873, 8.598], [7.262, 0.97, 12.543], [4.285, 7.844, 24.531], [2.488, 3.973, 19.112], [0.787, 10.658, 24.486], [5.819, 10.72, 20.311], [4.274, 6.766, 20.436], [0.787, 4.038, 22.996], [4.287, 9.29, 23.009], [7.79, 4.342, 20.847], [6.039, 5.453, 22.515], [2.541, 5.592, 20.36], [6.186, 6.995, 18.813], [1.026, 1.336, 20.242], [4.286, 4.038, 22.998], [3.881, 1.26, 19.606], [0.901, 2.528, 17.365], [6.038, 10.703, 22.525], [0.786, 5.404, 24.471], [7.784, 10.658, 24.486], [7.789, 5.405, 24.471], [2.537, 5.452, 22.515], [7.802, 6.957, 20.698], [9.749, 9.585, 18.658], [2.514, 10.461, 20.391], [7.784, 2.6, 24.527], [9.07, 6.372, 13.474], [7.784, 7.845, 24.53], [6.298, 1.976, 19.555], [6.035, 6.7, 24.101], [7.777, 8.259, 19.008], [4.284, 2.598, 24.529], [0.787, 9.292, 23.012], [0.574, 3.011, 19.211], [7.816, 3.214, 18.912], [2.537, 2.924, 22.714], [9.537, 8.177, 22.72], [7.786, 9.291, 23.01], [9.535, 10.704, 22.53], [6.101, 5.733, 20.436], [6.035, 8.177, 22.718], [2.536, 10.704, 22.527], [9.536, 6.699, 24.101], [9.535, 1.457, 24.11], [2.536, 6.7, 24.101], [0.788, 9.398, 20.887], [9.522, 5.756, 20.397], [0.786, 2.6, 24.526], [9.74, 10.652, 20.343], [6.036, 1.453, 24.108], [0.874, 7.616, 16.66], [0.776, 7.959, 18.548], [9.214, 1.801, 19.355], [2.519, 9.339, 18.683], [0.72, 4.295, 20.921], [6.102, 4.465, 18.806], [7.77, 9.802, 20.617], [9.535, 2.925, 22.716], [4.29, 10.656, 24.483], [4.257, 9.508, 20.922], [4.287, 5.404, 24.472], [4.694, 7.657, 16.755], [0.836, 6.751, 20.316], [2.61, 6.676, 18.537], [4.312, 7.936, 18.667], [9.537, 5.452, 22.514], [6.034, 2.925, 22.715], [7.785, 4.039, 22.997], [2.537, 8.178, 22.719], [4.376, 4.256, 20.859], [4.496, 3.15, 19.067], [2.536, 1.455, 24.109], [5.799, 9.544, 18.764], [0.786, 7.844, 24.53], [2.098, 4.901, 16.594], [2.352, 8.67, 14.549], [7.378, 8.364, 16.976], [6.246, 7.604, 14.455], [7.247, 10.06, 14.99], [7.809, 2.977, 17.021], [10.108, 6.777, 14.864], [8.131, 8.615, 12.844], [3.003, 1.049, 16.718], [2.056, 2.337, 12.654], [9.343, 5.797, 16.133], [6.786, 5.412, 16.38], [9.383, 7.066, 18.745], [9.961, 8.589, 14.633], [6.099, 8.869, 15.691], [9.57, 4.387, 18.891], [9.311, 0.942, 16.335], [1.254, 6.205, 14.396], [4.59, 9.891, 15.463], [4.176, 3.213, 17.153]]}, "run_times": ["melt and quench of 2 cells with the learned potential PET-MAD, 64 runs (164 atoms): 1,806 to 5,911 s each on 4 vCPUs (AMD EPYC, Intel Xeon).", "r²SCAN relaxation, 127 runs (164 atoms): 127 to 850 s each on 16 vCPUs (AMD EPYC, Intel Xeon).", "HSE06 single point, 4 runs (164 atoms): 457 to 719 s each on 16 vCPUs (AMD EPYC)."]}